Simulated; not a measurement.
{"formula": "Tl2Zn3Cl8", "space_group": "C2/m", "property": "orbital make-up of the electronic states", "method": {"name": "r²SCAN+rVV10, with Löwdin's projections of the states", "program": "our DFT code", "known_error": "In our tests on 61 crystals, our DFT code and VASP agreed within 0.05 eV on a centre and 1 point on a share nine times in ten, but another choice of orbitals often changes a share by 10 to 60% of itself, and typically moves a centre by 0.1 eV, or by 0.3 for an early metal's d and 0.7 for a metal's p."}, "notes": ["Our DFT code projects the states on free atoms' orbitals, made orthogonal by Löwdin's method, and our own script averages over energy, so counts and shares are approximate.", "A shell's centre is the mean energy of the middle 80% of its filled states, over all its element's atoms, and its marks are the means around their 10% and 90% points. Its count includes its share of the bonds, so a formally empty shell has one too.", "In our tests against measurement (in arXiv:1505.05245 and arXiv:2007.11150), r²SCAN put the d states of Zn and Cd 1.6 to 3.2 eV too high.", "Energies are from the valence-band top, and states are counted down to −17 eV. A shell may have gaps between its marks, so its centre is a mean and needn't be a level. Weight in a distant band can pull a mark far out, and the centre too.", "The shares of the highest filled and the lowest empty state are means over any states that are degenerate with them. Those within 0.3 eV can differ, since a flatter band nearby can outweigh that state.", "These states are calculated without spin–orbit coupling, which would split Tl 6p.", "The remaining notes are on the crystal's structure and ground state.", "Without spin–orbit coupling, the gap in r²SCAN+rVV10 of a halide of Tl or Pb is typically about 10% too narrow.", "With spin–orbit coupling a gap in r²SCAN+rVV10 is usually too narrow, so it needn't be nearer the real one than the gap without."], "caution": "Some of these results are doubtful; see the notes after them.", "values": {"filled_shells": {"Tl 6s": {"electrons_per_atom": 2.0, "centre_eV": -2.77, "lower_mark_eV": -4.6, "upper_mark_eV": -0.3}, "Tl 6p": {"electrons_per_atom": 0.7, "centre_eV": null, "lower_mark_eV": null, "upper_mark_eV": -1.1}, "Zn 3d": {"electrons_per_atom": 10.0, "centre_eV": -5.39, "lower_mark_eV": -5.7, "upper_mark_eV": -4.1}, "Cl 3p": {"electrons_per_atom": 5.6, "centre_eV": -1.87, "lower_mark_eV": -4.4, "upper_mark_eV": -0.5}}, "shares_within_0.3_eV_of_the_valence_band_top_percent": {"Cl 3p": 71, "Tl 6s": 22, "Zn 3d": 4, "Tl 6p": 1, "the rest": 2}, "shares_within_0.3_eV_of_the_conduction_band_bottom_percent": {"Tl 6p": 50, "Cl 3p": 9, "the rest": 40}, "shares_of_the_highest_filled_state_percent": {"Cl 3p": 70, "Tl 6s": 22, "Zn 3d": 6, "Tl 6p": 1, "the rest": 2}, "shares_of_the_lowest_empty_state_percent": {"Tl 6p": 53, "Cl 3p": 7, "the rest": 39}}, "structure": {"cell": {"a": 14.921, "b": 8.967, "c": 5.857, "beta": 113.73}, "sites": [["Tl", "4i", 0.2648, 0, 0.6169], ["Zn", "2a", 0, 0, 0], ["Zn", "4h", 0, 0.32, 0.5], ["Cl", "4i", 0.1311, 0, 0.9065], ["Cl", "4i", 0.3985, 0, 0.2261], ["Cl", "8j", 0.0894, 0.2144, 0.3202]], "relaxed_in": "r²SCAN+rVV10", "starting_structure": "a calculated one from the Alexandria database"}, "ground_state": {"method": "r²SCAN+rVV10", "program": "our DFT code", "energy_above_hull_meV_per_atom": 55, "magnetic_order": "none"}, "notes_on_the_results": {"notes": ["Part of Tl 6p lies far down, among the s bands, which pull its lower mark down to −14.6 eV, and can pull its centre too, which comes out at −5.11 eV, so neither is given as a value.", "The rest of the states lies in shells that aren't named, such as most elements' outer s, or in no orbital, as between the atoms. At the conduction-band bottom it is so large that the named shells are a poor description. Most metals' empty p shells aren't projected on, so their neighbours' counts and shares take in part of that weight."]}, "run_times": {"this_property": ["Our DFT code, r²SCAN+rVV10 single point with density of states (13 atoms, 80 k-points, 640-point k-mesh for the density of states): 53 s on 16 vCPUs (Intel Xeon)."]}}